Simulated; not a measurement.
{"formula": "NiF2", "space_group": "P4_2/mnm", "property": "a structure, formation energy and energy above competing phases from up to four learned potentials", "method": {"name": "a look by learned potentials, starting from the crystal as relaxed in r²SCAN+U (U = 2.4 eV on Ni)", "program": "UPET 0.3.1; MACE 0.3.16; ASE 3.30", "run_in": "the learned potential PET-OMATPES", "as_run": ["Learned potentials relaxed the crystal again, with its symmetry kept, so the structure and all values here come from their relaxations and not from DFT's. They give no moments and no gap. This is PET-OMATPES's structure."], "in_general": "Up to four learned potentials, and not DFT, relax the crystal, its elements and its likeliest competing phases: PET-MAD 1.6 and PET-OMATPES, which learned r²SCAN, and PET-OMat and MACE-MPA-0, which learned PBE. The first that suits it gives the values. None has dispersion or tells magnetic orders apart. For nine in ten dense, nonmagnetic crystals, volume was within 1% of r²SCAN's, and energy above competing phases within 25 meV per atom. ASE relaxes each structure, and our own scripts compare their energies. A gas is taken as a solid, with a fixed correction to r²SCAN's gas in the potentials that learned that functional."}, "notes": ["potential | learned from | space group | volume (Å³ per atom) | formation energy (eV per atom) | height above the lowest mixture (meV per atom) | height above the formula's lowest other listed structure (meV per atom)", "PET-OMATPES learned plain r²SCAN, with no Hubbard U and no fitted references, so its energies aren't on the scale of a ground state in r²SCAN+U.", "Fixed settings of the potentials' relaxations of a crystal and its competing phases, unless a run says otherwise: BFGS moves the atoms and the cell together, in steps of up to 0.15 Å, until the forces are under 0.003 eV/Å or ten energies in a row lie within 0.04 meV per atom. It stops after 300 steps, or fewer in a cell of over 20 atoms, and has then settled only if its energy moved by under 2 meV per atom in the last fifth of those steps."], "caution": "Some of these results are doubtful; see the notes after them.", "values": {"volume_in_a_learned_potential_at_its_own_relaxed_structure_in_Å³_per_atom": 11.02, "formation_energy_in_a_learned_potential_at_its_own_relaxed_structures_in_eV_per_atom": -2.248, "energy_above_competing_phases_in_a_learned_potential_at_its_own_relaxed_structures_in_meV_per_atom": -520}, "structure": {"cell": {"a": 4.663, "c": 3.072}, "sites": [["Ni", "2a", 0, 0, 0], ["F", "4f", 0.303, 0.303, 0]], "relaxed_in": "r²SCAN+U (U = 2.4 eV on Ni)", "starting_structure": "a measured one from the Crystallography Open Database"}, "notes_on_the_results": {"notes": ["Learned potentials relaxed the crystal again, with its symmetry kept, so the structure and all values here come from their relaxations and not from DFT's. They give no moments and no gap. This is PET-OMATPES's structure.", "Relaxed NiF₂: space group P4_2/mnm, 6 atoms in the primitive cell, 11.02 Å³ per atom, 4.86 g/cm³", "{\"group\": \"P4_2/mnm\", \"cell\": {\"a\": 4.63, \"c\": 3.084}, \"sites\": [[\"Ni\", \"2a\", 0, 0, 0], [\"F\", \"4f\", 0.3039, 0.3039, 0]]}", "Neighbours: Ni has 6 F (2 at 1.99 and 4 at 2.01 Å) [NiF₆ octahedron, angles 80 to 100°]. F has 3 Ni (1 at 1.99 and 2 at 2.01 Å). The shortest Ni–Ni distance is 3.08 Å.", "PET-OMATPES | r²SCAN | P4_2/mnm | 11.02 | −2.248 | −520 | −8", "PET-OMat | PBE | P4_2/mnm | 11.51 | not given | not given | −10", "MACE-MPA-0 | PBE | P4_2/mnm | 11.34 | not given | not given | −20", "Each potential's energies are on its own scale. It relaxed the elements too, and the listed phases that were likeliest to compete: one compound of another formula and one other structure of this formula. In PET-OMATPES the energy above these competing phases is −520 meV per atom, which is the height above the mixture.", "PET-MAD is left out, since it learned from calculations without spin. PET-OMat and MACE-MPA-0 learned the oxides and fluorides of Ni with a Hubbard U and the metal without, so those energies can't be compared. Given the above, the following numbers count as no result, and can be far off. PET-MAD gave a volume of 10.56 Å³ per atom, a formation energy of −1.750 eV per atom, a height of −84 meV per atom above the lowest mixture and a height of −17 meV per atom above the formula's lowest other listed structure. PET-OMat gave a formation energy of −1.185 eV per atom and a height of −429 meV per atom above the lowest mixture. MACE-MPA-0 gave a formation energy of −1.100 eV per atom and a height of −381 meV per atom above the lowest mixture.", "In PET-OMATPES and PET-OMat, the lowest mixture is 89% NiF₃ (from the Materials Project, space group R-3) and 11% elemental Ni (space group Fm-3m), by atoms. In MACE-MPA-0 and PET-MAD, it is 89% NiF₃ (from the Materials Project, space group R-3c, relaxed from R-3) and 11% elemental Ni (space group Fm-3m), by atoms. In each potential, the formula's lowest other listed structure is NiF₂ (structure by analogy, space group Pbcn).", "Relaxing the crystal took 8 steps in PET-OMATPES (from PET-OMat's result), 4 steps in PET-OMat and 8 steps in MACE-MPA-0."]}, "run_times": {"this_calculation": ["The learned potentials MACE-MPA-0, PET-MAD, PET-OMat and PET-OMATPES, relaxation in each, 8 runs: from 20 s (6 atoms) to 29 s (12 atoms) on 4 vCPUs, summing to 3.2 min."]}}